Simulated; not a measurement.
{"series": "The residual resistivity of Ru (hcp) with Nb on sites of Ru", "what_changes": "their number", "about": "These values are gathered from the members' own records, and the series may have further members that aren't given here. A pair of members is compared in the methods that have both. The methods disagree on it if two put it in opposite orders, each by more than any stated margin, and it's otherwise too close to tell if one is within that margin. Signs are counted likewise. A percentage is null where the mean size is within the margin. Agreement between methods doesn't show that they're right.", "quantities": [{"quantity": "the residual resistivity, in µΩ·cm", "methods_and_checks": ["The Kubo–Greenwood formula on plane-wave DFT in VASP, with our own extrapolation from an added scattering rate η to none, in three random supercells of about 200 sites, with their atoms at rest after relaxations by a learned potential and then PBEsol. The cells' scatter leaves a value unsure by several per cent or more, in all the methods alike, so close members' order is unsure. We didn't calculate whether a crystal would hold so much disorder. We compared about 680 of our results with about 3 defects for each 100 sites, in PBEsol, with the dilute limit by another method and program, which they needn't match exactly. In hosts with ample carriers, about 530 defects with no spin gave a median of 0.99 times that limit, with four fifths between 0.78 and 1.22 times, and all between 0.3 and 2.5. Another 70 weak scatterers, whose limit is under 5 µΩ·cm, gave 0.8 to 2.3 times, and 34 that were run with spin 0.2 to 1.9. In semimetals and other hosts with few carriers, 46 gave 0.1 to 3.3 times. That leaves out the cases that we call unresolved and ten whose guests lay in another place, and no larger amount was compared. The functionals share these errors, so their spread is no bound on them. This method narrowly passed its lab check on crystals. r²SCAN (or PBEsol, for three with moments) was off by a factor of 1.32 on average, where our limit for passing is 1.35, against the measured residual resistivities of 21 crystals with 2 to 26% of vacancies or solutes. It gave 0.6 to 1.3 times the measured value, but 3.5 times for one nitride whose perfect crystal is unstable. It put in the right order all ten pairs that differ only in amount, and whose measured values differ by over 20%. None had interstitials or exchanged atoms, and none was of NiAl, TiN, Ru, Mo, Rh or Ir."], "members": [{"member": "3.1 for each 100 of all its sites", "r²SCAN": 7.7, "PBEsol": 7.5, "LDA": 7.5}, {"member": "6.2 for each 100 of all its sites", "r²SCAN": 16.4, "PBEsol": 16.1, "LDA": 15.9}, {"member": "12.0 for each 100 of all its sites", "r²SCAN": 35.1, "PBEsol": 34.2, "LDA": 34.3}], "agreement": {"margin": 2.0, "all methods": {"on_each_member's_sign": {"agree": 3, "disagree": 0}, "on_each_pair's_order": {"agree": 3, "disagree": 0}}, "PBEsol against r²SCAN": {"on_each_member's_sign": {"agree": 3, "disagree": 0}, "on_each_pair's_order": {"agree": 3, "disagree": 0}, "mean_difference": -0.467, "mean_absolute_difference_as_percent_of_the_mean_size": 2.4, "mean_absolute_difference_in_changes_between_members_as_percent_of_their_mean_size": 2.6}, "LDA against r²SCAN": {"on_each_member's_sign": {"agree": 3, "disagree": 0}, "on_each_pair's_order": {"agree": 3, "disagree": 0}, "mean_difference": -0.5, "mean_absolute_difference_as_percent_of_the_mean_size": 2.5, "mean_absolute_difference_in_changes_between_members_as_percent_of_their_mean_size": 2.2}}}]}